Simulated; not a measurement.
{"formula": "MnPdAs2", "space_group": "Pmn2_1", "property": "orbital make-up of the electronic states", "method": {"name": "r²SCAN, with Löwdin's projections of the states", "program": "our DFT code", "known_error": "In our tests on 61 crystals, our DFT code and VASP agreed within 0.05 eV on a centre and 1 point on a share nine times in ten, but another choice of orbitals often changes a share by 10 to 60% of itself, and typically moves a centre by 0.1 eV, or by 0.3 for an early metal's d and 0.7 for a metal's p."}, "notes": ["Our DFT code projects the states on free atoms' orbitals, made orthogonal by Löwdin's method, and our own script averages over energy, so counts and shares are approximate.", "A shell's centre is the mean energy of the middle 80% of its filled states, over all its element's atoms, and its marks are the means around their 10% and 90% points. Its count includes its share of the bonds, so a formally empty shell has one too.", "Energies are from the Fermi level, and states are counted down to −12 eV, or −17 for As 4s and As 4p. A shell may have gaps between its marks, so its centre is a mean and needn't be a level. Weight in a distant band can pull a mark far out, and the centre too.", "Densities of states are of both spins, and are converged to about 5%, except beside narrow peaks and in dips. Those at the Fermi level are averaged over about 0.1 eV, so beside a steep edge they take in its tail.", "The rest of the states lies in shells that aren't named, such as most elements' outer s, or in no orbital, as between the atoms. Most metals' empty p shells aren't projected on, so their neighbours' counts and shares take in part of that weight.", "The remaining notes are on the crystal's structure and ground state.", "r²SCAN can give a metal moments that are too large, or that the real one lacks, and can choose the wrong order."], "values": {"filled_shells": {"Mn 3d": {"electrons_per_atom": 5.5, "centre_eV": -3.31, "lower_mark_eV": -5.0, "upper_mark_eV": -1.4}, "Pd 4d": {"electrons_per_atom": 9.2, "centre_eV": -3.82, "lower_mark_eV": -5.6, "upper_mark_eV": -1.8}, "As 4s": {"electrons_per_atom": 1.7, "centre_eV": -11.39, "lower_mark_eV": -12.6, "upper_mark_eV": -5.6}, "As 4p": {"electrons_per_atom": 3.7, "centre_eV": -3.75, "lower_mark_eV": -6.1, "upper_mark_eV": -0.9}}, "states_at_the_fermi_level_per_eV_per_atom": 0.44, "mean_states_per_eV_per_atom_in_ranges_from_the_fermi_level": {"−1.5 to 0 eV": 0.47, "−0.3 to 0 eV": 0.44, "0 to 0.3 eV": 0.47, "0 to 1.5 eV": 0.54}, "shares_at_the_fermi_level_percent": {"As 4p": 49, "Mn 3d": 21, "Pd 4d": 19, "As 4s": 6, "the rest": 5}, "states_at_the_fermi_level_per_eV_per_atom_of_its_element": {"Mn 3d": 0.38, "Pd 4d": 0.34, "As 4s": 0.049, "As 4p": 0.43}}, "structure": {"cell": {"a": 3.783, "b": 5.625, "c": 6.512}, "sites": [["Mn", "2a", 0, 0.2408, 0], ["Pd", "2a", 0, 0.7403, 0.048], ["As", "2a", 0, 0.0304, 0.3549], ["As", "2a", 0, 0.5241, 0.6931]], "relaxed_in": "r²SCAN", "starting_structure": "a calculated one from the Open Quantum Materials Database"}, "ground_state": {"method": "r²SCAN", "program": "our DFT code", "energy_above_hull_meV_per_atom": 54, "magnetic_order": "ferromagnetic"}, "notes_on_the_results": {"notes": ["Within 1.5 eV of the Fermi level the density of states, per eV and atom and averaged over about 0.1 eV, is highest (1.00) at the upper end of that range. Within 1.5 eV of the Fermi level it is lowest (0.38) at −0.55 eV."]}, "run_times": {"this_property": ["Our DFT code, r²SCAN single point with density of states (8 atoms, 378 k-points, 2,040-point k-mesh for the density of states, spin-polarised): 1.7 min on 16 vCPUs (AMD EPYC)."]}}